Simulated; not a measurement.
{"formula": "NiU3O10", "space_group": "P-1", "property": "phonon spectrum", "method": {"name": "harmonic phonons by finite displacements in r²SCAN+U", "program": "The DFT code for the forces and phonopy 4.13 for the interpolation, with our own scripts for the force constants and sums", "known_error": "In our tests of r²SCAN on magnetic insulators, mostly with a U, the highest optical frequency at Γ, without any longitudinal shift, was typically 1% from the measured one and at worst 35% (17 crystals), and the entropy, which lacks the spins' part, up to 22% too low (4)."}, "notes": ["The force constants are from frozen waves at 8 distinct wavevectors, on a superlattice that is at least 10 Å across.", "The LO–TO splitting is from Born charges and ε∞ found by perturbation theory with PBEsol+U, on the crystal as relaxed in PBEsol+U, with a U of 6.2 eV on Ni, so the longitudinal modes and the highest frequency are less sure than the rest.", "The optical frequencies at Γ are without the shift of the longitudinal modes.", "The sums over the modes are given whether or not the crystal survives to each temperature, and leave out anharmonicity, thermal expansion and the spins' part.", "An instability between the calculated wavevectors could be missed, as could a weak one to a uniform strain.", "The Debye temperature is that of a Debye spectrum with the same mean frequency, and can lie far from the usual one, which rests on the sound waves.", "The dispersion's lines are in the reciprocal axes of the conventional cell, and run from Γ up to the wave that doubles the primitive cell. A point with * is interpolated, which is least sure for the lowest branches, and can make a real mode imaginary. At ζ = 0 the longitudinal modes have their shift for that direction.", "Wavevectors q are in the reciprocal axes of the conventional cell.", "The vibrations are calculated without spin–orbit coupling, which can shift them with such heavy atoms.", "The remaining notes are on the crystal's structure and ground state.", "In our tests on oxides of divalent Mn or Ni, the gap in r²SCAN with a U was mostly too narrow, by up to 1.8 eV.", "With spin–orbit coupling a gap in r²SCAN+U is usually too narrow, so it needn't be nearer the real one than the gap without.", "r²SCAN+U can choose the wrong magnetic order, or give one to a crystal that really has none."], "structure": {"cell": {"a": 5.497, "b": 5.554, "c": 7.569, "alpha": 70.76, "beta": 70.64, "gamma": 73.11}, "sites": [["Ni", "1a", 0, 0, 0], ["U", "1b", 0, 0, 0.5], ["U", "2i", 0.4717, 0.5526, 0.2265], ["O", "2i", 0.0881, 0.9196, 0.2524], ["O", "2i", 0.2265, 0.3334, 0.3513], ["O", "2i", 0.2869, 0.2356, 0.8715], ["O", "2i", 0.3088, 0.69, 0.9628], ["O", "2i", 0.3212, 0.7153, 0.531]], "relaxed_in": "r²SCAN+U (U = 2.4 eV on Ni and 1 eV on uranium)", "starting_structure": "a calculated one from the Open Quantum Materials Database"}, "values": {"has_imaginary_modes": false, "highest_frequency_cm-1": 901, "optical_frequencies_at_gamma_cm-1": [86, 102, 115, 125, 128, 146, 149, 155, 165, 189, 192, 205, 218, 220, 236, 240, 255, 255, 263, 269, 280, 290, 292, 306, 319, 321, 357, 385, 404, 482, 492, 525, 527, 647, 676, 721, 779, 789, 835], "highest_longitudinal_frequency_at_gamma_cm-1": 901, "frequencies_at_zone_boundary_cm-1": {"q = (0, 0, 1/2)": [52, 61, 78, 80, 87, 107, 124, 134, 146, 150, 156, 170, 178, 189, 199, 216, 231, 232, 237, 247, 262, 275, 281, 287, 295, 296, 310, 323, 336, 369, 398, 405, 506, 520, 541, 544, 638, 686, 752, 790, 826, 835], "q = (1/2, 1/2, 0)": [53, 57, 71, 96, 104, 127, 135, 145, 148, 154, 167, 185, 185, 198, 208, 215, 219, 236, 241, 242, 249, 261, 268, 274, 283, 292, 296, 308, 325, 355, 388, 401, 493, 495, 533, 617, 677, 698, 734, 788, 816, 836], "q = (1/2, 0, 1/2)": [62, 64, 86, 98, 103, 106, 132, 141, 143, 162, 168, 177, 183, 190, 202, 211, 222, 227, 242, 244, 246, 248, 276, 281, 283, 290, 310, 334, 336, 357, 386, 410, 466, 508, 540, 590, 681, 682, 731, 772, 829, 831], "q = (1/2, 1/2, 1/2)": [66, 83, 85, 95, 119, 127, 136, 137, 139, 165, 179, 184, 190, 198, 203, 216, 220, 224, 229, 235, 252, 267, 272, 274, 282, 286, 298, 326, 331, 352, 369, 400, 485, 527, 531, 552, 695, 708, 728, 779, 830, 835], "q = (1/2, 0, 0)": [69, 72, 76, 83, 107, 107, 119, 119, 131, 157, 175, 181, 190, 213, 213, 214, 217, 230, 235, 245, 246, 252, 254, 274, 297, 303, 321, 322, 332, 337, 403, 404, 431, 532, 542, 586, 676, 688, 743, 796, 804, 843], "q = (0, 1/2, 1/2)": [69, 72, 84, 87, 98, 126, 126, 143, 151, 157, 170, 180, 180, 191, 196, 202, 210, 230, 242, 242, 256, 261, 268, 281, 290, 301, 310, 318, 344, 354, 398, 419, 442, 505, 557, 582, 664, 677, 776, 778, 812, 830], "q = (0, 1/2, 0)": [70, 71, 77, 83, 93, 107, 123, 126, 147, 148, 167, 178, 194, 207, 208, 219, 226, 233, 238, 240, 245, 249, 254, 279, 298, 303, 309, 324, 325, 341, 408, 422, 435, 497, 546, 585, 686, 718, 734, 793, 799, 841]}, "dispersion_cm-1": {"(ζ, 0, 0)": {"ζ = 0": [0, 0, 0, 86, 102, 115, 125, 129, 148, 149, 155, 166, 192, 200, 205, 219, 220, 237, 240, 255, 259, 267, 269, 280, 290, 293, 306, 320, 321, 362, 385, 420, 490, 492, 525, 601, 647, 676, 748, 789, 835, 840], "ζ = 1/4*": [40, 54, 74, 91, 98, 106, 114, 116, 139, 160, 168, 170, 190, 199, 213, 222, 226, 232, 234, 244, 255, 260, 264, 281, 287, 302, 313, 317, 328, 350, 395, 416, 444, 530, 533, 585, 668, 682, 742, 793, 820, 842], "ζ = 1/2": [69, 72, 76, 83, 107, 107, 119, 119, 131, 157, 175, 181, 190, 213, 213, 214, 217, 230, 235, 245, 246, 252, 254, 274, 297, 303, 321, 322, 332, 337, 403, 404, 431, 532, 542, 586, 676, 688, 743, 796, 804, 843]}, "(0, ζ, 0)": {"ζ = 0": [0, 0, 0, 86, 102, 115, 125, 128, 147, 149, 158, 167, 191, 192, 205, 218, 220, 239, 246, 255, 256, 263, 269, 284, 290, 305, 306, 320, 321, 358, 385, 446, 482, 492, 525, 547, 647, 697, 762, 789, 835, 836], "ζ = 1/4*": [40, 54, 74, 90, 97, 104, 113, 121, 144, 153, 164, 172, 189, 204, 209, 218, 225, 234, 241, 245, 249, 254, 267, 285, 294, 304, 312, 321, 322, 344, 397, 438, 451, 497, 534, 571, 664, 703, 752, 794, 814, 840], "ζ = 1/2": [70, 71, 77, 83, 93, 107, 123, 126, 147, 148, 167, 178, 194, 207, 208, 219, 226, 233, 238, 240, 245, 249, 254, 279, 298, 303, 309, 324, 325, 341, 408, 422, 435, 497, 546, 585, 686, 718, 734, 793, 799, 841]}, "(0, 0, ζ)": {"ζ = 0": [0, 0, 0, 86, 102, 119, 125, 128, 149, 153, 155, 165, 192, 194, 205, 218, 220, 237, 244, 255, 260, 267, 269, 280, 290, 306, 311, 321, 322, 385, 402, 406, 492, 520, 525, 562, 647, 680, 768, 789, 805, 835], "ζ = 1/4*": [32, 35, 59, 89, 95, 107, 122, 135, 143, 151, 161, 165, 186, 190, 205, 216, 226, 235, 238, 255, 259, 269, 277, 286, 288, 305, 314, 321, 325, 379, 400, 405, 500, 520, 527, 558, 642, 683, 759, 790, 815, 835], "ζ = 1/2": [52, 61, 78, 80, 87, 107, 124, 134, 146, 150, 156, 170, 178, 189, 199, 216, 231, 232, 237, 247, 262, 275, 281, 287, 295, 296, 310, 323, 336, 369, 398, 405, 506, 520, 541, 544, 638, 686, 752, 790, 826, 835]}}, "density_of_states": {"bin_width_cm-1": 50, "percent_of_modes": [1, 9, 11, 11, 16, 13, 9, 4, 3, 2, 4, 2, 1, 3, 3, 3, 4, 0]}, "mean_frequency_cm-1": 323, "mean_frequency_by_element_cm-1": {"Ni": 208, "U": 161, "O": 382}, "debye_temperature_of_the_mean_frequency_K": 619, "widest_gap_cm-1": 0, "zero_point_energy_meV_per_atom": 60.0, "vibrational_free_energy_meV_per_atom": {"50 K": 60, "100 K": 58, "200 K": 46, "298 K": 27, "600 K": -70, "1000 K": -254}, "vibrational_entropy_J_per_K_mol_atoms": {"50 K": 1.7, "100 K": 6.2, "200 K": 15.3, "298 K": 22.6, "600 K": 37.9, "1000 K": 50.1}, "isochoric_heat_capacity_J_per_K_mol_atoms": {"50 K": 3.7, "100 K": 9.6, "200 K": 16.6, "298 K": 19.9, "600 K": 23.3, "1000 K": 24.3}, "isochoric_specific_heat_at_298_K_J_per_g_K": 0.299, "mean_on_site_force_constant_N_per_m": {"Ni": 169, "U": 652, "O": 182}, "rms_displacement_along_one_axis_at_298_K_Å": {"Ni": 0.072, "U": 0.062, "O": 0.1}, "rms_displacement_along_one_axis_at_0_K_Å": {"Ni": 0.04, "U": 0.026, "O": 0.062}, "rms_displacement_by_axis_at_298_K_Å": {"Ni": {"a": 0.074, "b": 0.076, "c": 0.064}, "U": {"a": 0.064, "b": 0.06, "c": 0.062}, "O": {"a": 0.1, "b": 0.101, "c": 0.099}}}, "ground_state": {"method": "r²SCAN+U", "program": "dft", "energy_above_hull_meV_per_atom": 0, "magnetic_order": "antiferromagnetic"}, "notes_on_the_results": {"notes": ["The zone's boundary is listed only where a wave doubles the cell. The softest mode there has 86% of its kinetic energy on U and 14% on O.", "The spectrum has no gap wider than 6 cm⁻¹.", "The forces are those of its calculated antiferromagnetic order at 0 K."]}, "run_times": {"this_property": ["r²SCAN+U single point, 207 runs (spin-polarised): from 88 s (28 atoms, 64 k-points) to 26 min (56 atoms, 32 k-points) on 16 vCPUs, summing to 24 h.", "PBEsol+U single point, 2 runs (28 atoms, spin-polarised): 32 s (24 k-points) and 94 s (105 k-points) on 16 vCPUs (AMD EPYC).", "PBEsol+U relaxation (28 atoms, 24 k-points, spin-polarised, 9 steps): 3.4 min on 16 vCPUs (AMD EPYC).", "PBEsol+U single point with band energies, 2 runs (28 atoms, 105 k-points, spin-polarised): 99 s (bands at 30 k-points) and 2.1 min (bands at 112 k-points) on 16 vCPUs (AMD EPYC).", "PBEsol+U DFPT permittivity and Born charges with their ground state (28 atoms, 48 k-points, 96-point k-mesh for the field's response in a reduced basis, spin-polarised): 13 min on 16 vCPUs (AMD EPYC).", "phonopy, phonon spectrum and thermal properties from given force constants (14 atoms): 7 s on 4 vCPUs (AMD EPYC).", "phonopy, phonon density of states from given force constants (14 atoms): 4 s on 4 vCPUs (AMD EPYC).", "phonopy, phonon dispersion from given force constants (14 atoms): 2 s on 4 vCPUs (AMD EPYC).", "Together these used 396 vCPU-hours."]}}